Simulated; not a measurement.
{"formula": "Ag3PTe4", "space_group": "Pmn2_1", "property": "refractive index and optical absorption", "method": {"name": "r²SCAN+rVV10 by independent particles, moved to HSE06's gap, without excitons, local fields, phonons or spin–orbit coupling", "program": "dft", "known_error": "In our tests on 54 crystals with direct gaps over 1.2 eV, it missed the refractive index measured below the gap by 3% on average, while Abbe numbers were about a quarter too high, and absorption near the edge was often only half the measured."}, "notes": ["The onsets share the error of HSE06's gap. In our tests on 80 compounds of Cu or Ag, HSE06 missed the measured gap by 0.35 eV on average, and was usually too narrow.", "The remaining notes are on the crystal's structure and ground state.", "The ground state's two gaps alone don't show whether spin–orbit coupling has inverted the bands.", "r²SCAN+rVV10 puts Cu's and Ag's filled d levels too high, so such a compound's gap is typically 0.6 to 1.1 eV too narrow, and can close.", "With spin–orbit coupling a gap in r²SCAN+rVV10 is usually too narrow, unless the bands are inverted, so it needn't be nearer the real one than the gap without."], "caution": "Some of these results are doubtful; see the notes after them.", "values": {"refractive_index_at_long_wavelengths": 3.38, "electronic_permittivity": 11.4, "refractive_index_at_589_nm": 3.29, "refractive_index_at_589_nm_by_polarisation": {"along a": 3.58, "along b": 3.19, "along c": 3.08}, "birefringence_at_long_wavelengths": 0.117, "birefringence_at_589_nm": 0.501, "abbe_number": null, "onset_of_direct_absorption_at_1_per_μm_eV": 0.69, "onset_above_band_gap_eV": 0.05, "onset_of_direct_absorption_at_10_per_μm_eV": 1.49, "direct_absorption_at_589_nm_per_μm": 21, "efficiency_of_an_ideal_solar_cell_0.5_μm_thick_by_direct_absorption_percent": 19.4}, "structure": {"cell": {"a": 8.651, "b": 7.583, "c": 7.243}, "sites": [["Ag", "2a", 0, 0.1494, 0], ["Ag", "4b", 0.2335, 0.3052, 0.4507], ["P", "2a", 0, 0.819, 0.4723], ["Te", "2a", 0, 0.1173, 0.6102], ["Te", "2a", 0, 0.8065, 0.1286], ["Te", "4b", 0.2344, 0.6547, 0.5783]], "relaxed_in": "r²SCAN+rVV10", "starting_structure": "a calculated one from the Open Quantum Materials Database"}, "ground_state": {"method": "r²SCAN+rVV10", "program": "dft", "energy_above_hull_meV_per_atom": 83, "magnetic_order": "none"}, "notes_on_the_results": {"notes": ["Every transition is moved up by 0.47 eV, which makes the least direct gap 0.64 eV, as in HSE06. That is also its band gap.", "The transition across r²SCAN+rVV10's least direct gap, at Γ, is allowed: its Kane energy 2|p|²/m is 1.46 eV, as a mean over polarisations (4.4 along a, 0.00 along b and 0.00 along c).", "Some polarisation reaches 1 per μm at 0.64 eV, and at 1.00 eV all of them do, a spread of 0.36 eV. By axis, it is first reached at 0.64 eV along a, 0.97 eV along b and 1.00 eV along c.", "Up to 8 eV, the mean ε₂, smoothed, has peaks of 13 at 3.3 eV, 9.1 at 5.3 eV and 8.0 at 6.8 eV.", "Light of 589 nm lies above the direct gap, so the index there is the real part of a complex one, which we haven't tested and which can change fast with the wavelength. The mean index doesn't rise from 656 nm to 486, where it is 3.67 and 3.50, so it has no Abbe number.", "Sunlight (AM1.5G) offers 61.1 mA/cm² above the band gap of 0.64 eV, of which a film 500 nm thick on a mirror, with no reflection at its front, absorbs 57.8. With only the radiative loss of a perfect absorber with that gap, a film's efficiency would be 19.4%. That is as uncertain as the absorption near the edge.", "The shift exceeds the gap that it corrects, so the strength of the absorption near the edge is uncertain. Local fields, which are strong in a molecule or a molecular ion, would lower the index most along its bonds, and can halve the birefringence. If p, d or f levels of Te form a band edge, spin–orbit coupling mixes them, which can shrink the spread between polarisations.", "Spin–orbit coupling, which is left out, narrows the least direct gap by 0.15 eV, and may move the onsets by as much."]}, "run_times": {"this_property": ["HSE06 single point with band energies, 2 runs (16 atoms, 36 k-points): 63 s (bands at 5 k-points) and 70 s (bands at 4 k-points) on 32 vCPUs (AMD EPYC).", "HSE06 single point (16 atoms, 36 k-points): 1.8 min on 32 vCPUs (AMD EPYC).", "r²SCAN+rVV10 single point with independent-particle optics (16 atoms, 72 k-points, 84 empty bands): 24 min on 16 vCPUs (AMD EPYC).", "r²SCAN+rVV10 single point with independent-particle optics (16 atoms, 72 k-points, 1 k-point for the optics, 21 empty bands): 2.4 min on 4 vCPUs (AMD EPYC).", "Together these used 8.8 vCPU-hours."]}}